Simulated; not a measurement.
{"formula": "HfTi2In", "space_group": "P4/mmm", "property": "relaxed structure and formation energy", "method": {"name": "r²SCAN", "program": "dft", "known_error": "On alloys and other crystals with few anions or none in our tests, it missed measured formation enthalpies by 0.05 eV per atom and volumes by 1.5% on average. Its competing phases and elements may have used any of our builds. Put on one zero, their energies agreed within 0.13 meV per atom in nine of ten, but about one magnetic run in fifty ended in another state."}, "notes": ["A learned potential took the relaxation's first steps, and DFT finished it. No distortion of lower symmetry was looked for, except any that an order of spins or orbitals brings, so the crystal may be unstable against one.", "The values with spin–orbit coupling rest on a further run, with no atom moved and the spins started along c. All the others leave it out.", "The hull is built from a list of measured and predicted phases of these elements, in the same method. Most of those were relaxed by a learned potential and then loosely by DFT, which in a few left the potential's cell as it was.", "In our tests the cohesive energies of 22 transition metals missed by 0.4 eV per atom on average, and a compound carries its elements' errors in proportion.", "The states at the Fermi level are averaged over about 0.1 eV.", "The formation energy is relative to hcp Hf, ω-Ti (lower in r²SCAN than its usual form) and tetragonal In.", "Our list of phases has no other structure of this formula, so none was compared.", "r²SCAN can give a metal moments that are too large, or that the real one lacks, and can choose the wrong order."], "structure": {"cell": {"a": 4.323, "c": 4.154}, "sites": [["Hf", "1a", 0, 0, 0], ["Ti", "2e", 0, 0.5, 0.5], ["In", "1c", 0.5, 0.5, 0]], "relaxed_in": "r²SCAN", "before_relaxation": {"source": "a calculated one from the Alexandria database", "space_group": "P4/mmm", "cell": {"a": 4.282, "c": 4.203}, "sites": [["Hf", "1a", 0, 0, 0], ["Ti", "2e", 0, 0.5, 0.5], ["In", "1c", 0.5, 0.5, 0]]}}, "values": {"formation_energy_eV_per_atom": -0.179, "energy_above_hull_meV_per_atom": 14, "cohesive_energy_eV_per_atom": 4.71, "band_gap_eV": 0.0, "states_at_fermi_level_per_eV_per_atom": 0.77, "unenhanced_sommerfeld_coefficient_mJ_per_K2_per_mol_of_atoms": 1.81, "density_g_per_cm3": 8.32, "volume_Å3_per_atom": 19.4, "magnetic_order": "antiferromagnetic", "kind_of_order_is_decided_in_this_method": true, "net_moment_μB_per_formula_unit": 0.0, "formation_energy_with_spin_orbit_eV_per_atom": -0.181, "band_gap_with_spin_orbit_eV": 0.0, "states_at_fermi_level_with_spin_orbit_per_eV_per_atom": 0.81, "dimensions_of_bonding": 3, "is_polar": false, "nearest_neighbours_Å": {"Hf–Ti": 3.0, "Ti–In": 3.0}, "neighbours": {"Hf": "8 Ti at 3.00 Å and 4 In at 3.06 Å [cuboctahedron]", "Ti": "4 Hf at 3.00 Å, 4 In at 3.00 Å and 4 Ti at 3.06 Å [cuboctahedron]", "In": "8 Ti at 3.00 Å and 4 Hf at 3.06 Å [cuboctahedron]"}, "lowest_mixture_of_other_formulas": [{"formula": "Ti3In", "space_group": "I4/mmm", "share_of_atoms": 0.667, "formation_energy_eV_per_atom": -0.197, "structure_is_from": "the Materials Project"}, {"formula": "Hf3In", "space_group": "I4/mmm", "share_of_atoms": 0.333, "formation_energy_eV_per_atom": -0.185, "structure_is_by_analogy": true}], "energy_above_that_mixture_meV_per_atom": 14}, "run_times": {"relaxation_and_ground_state": ["The learned potential PET-MAD, first guess at the structure, which DFT may not use (4 atoms): 12 s on 4 vCPUs (AMD EPYC).", "r²SCAN single point, 11 runs: from 4 s (4 atoms, 108 k-points, spin-polarised) to 23 s (8 atoms, 576 k-points, spin-polarised) on 4 vCPUs (AMD EPYC), summing to 2.1 min.", "r²SCAN relaxation, 4 runs (4 atoms, 490 k-points, spin-polarised): from 10 s (5 steps) to 18 s (4 steps) on 4 vCPUs (AMD EPYC), summing to 55 s.", "r²SCAN relaxation, 2 runs: 10 s (4 atoms, 2,662 k-points, 4 steps) and 11 s (8 atoms, 294 k-points, spin-polarised, 5 steps) on 16 vCPUs (AMD EPYC).", "r²SCAN single point with band energies (8 atoms, 576 k-points, bands at 148 k-points, spin-polarised): 18 s on 16 vCPUs (Intel Xeon).", "r²SCAN single point with density of states (8 atoms, 128 k-points, 1,024-point k-mesh for the density of states, spin-polarised): 12 s on 16 vCPUs (AMD EPYC).", "r²SCAN+SOC single point with density of states (8 atoms, 128 k-points, 1,024-point k-mesh for the density of states): 26 s on 16 vCPUs (AMD EPYC).", "Together these used 34 vCPU-minutes."]}}